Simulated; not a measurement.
{"material": "Si₀.₀₉₃₇₅Ge₀.₉₀₆₂₅/Hg₀.₅Zn₀.₅S₀.₇₅Se₀.₂₅ on Ge(110)", "family": "junctions between semiconductors of different families", "design": {"substrate": "Ge", "face": "110", "first": "Si0.09375Ge0.90625", "second": "Hg0.5Zn0.5S0.75Se0.25"}, "junction": "Si₀.₀₉₃₇₅Ge₀.₉₀₆₂₅/Hg₀.₅Zn₀.₅S₀.₇₅Se₀.₂₅ on Ge(110)", "substrate": "Ge", "face": "110", "method": "VASP. Each layer is strained to the substrate's lattice and relaxed in r²SCAN+rVV10. Its band edges are HSE06's, plus the shift that spin–orbit coupling gives the valence edge in r²SCAN. A superlattice of the two, relaxed in r²SCAN, lines them up. An alloy's conduction edge is the centre of its lowest unfolded valley. Its valence edge comes from the centre of its cell's three top levels, split again by the standard three-band formula, with its parents' calculated splitting under this strain and the cell's own strength of spin–orbit coupling.", "check_against_measurements": {"summary": "Against 14 measured junctions between families, the barrier for holes missed by 0.38 eV on average and by up to 0.75. Ten have germanium or its tin alloy as one side, six of them from one laboratory, and all ten steps came out too large in size. Only two join a III–V to a II–VI, and both came out about 0.2 eV too small. The other two, with silicon and copper chloride, came out 0.6 eV too small, and silicon-rich layers were left out of these rules after that was seen. Ten were measured on (001), where the offset depends on the interface's make-up, and all were calculated on (110). Barriers for electrons missed by 0.34 on average, their changes were no better than predicting none, and the gaps weren't scored.", "properties": {"barrier for holes": {"bar": "missed, with values 0.38 eV off on average against a bar of 0.34, though its error in a change is 0.17 where predicting no change has 0.49", "least_change_taken_as_resolved": "0.65 eV"}}, "failed": {"barrier for electrons": "an error in a change of 0.34 eV, against a bar of 0.17 and 0.33 for predicting no change"}}, "limits": "The atoms are at rest and the interfaces abrupt. Each layer is taken as coherent and uniform, whether or not it could be grown so. This method's gaps are mostly too small, by up to about 0.3 eV in cubic III–V compounds, 0.5 in cubic II–VI ones and 0.9 in ZnO, so it can close a narrow gap that is really open. Real interfaces between families mix and dope each other, which is left out. Against the centre of the top levels in cells of 256 atoms, in r²SCAN without spin–orbit coupling, an alloy's valence edge was mostly within 0.04 eV, but up to 0.12 too low in alloys of very unlike anions, whose highest, partly localised level lay up to 0.18 above it. The small cell also mixes the valleys, so the conduction edge can lie 0.3 eV above the cell's lowest level, and is then uncertain by about 0.1.", "definition": "A barrier is the step in energy that a carrier meets in passing from the first layer into the second, as the mean of the superlattice's two interfaces. For electrons it is the second layer's conduction edge less the first's, and for holes the first layer's valence edge less the second's.", "barriers_eV": {"HSE06": {"electrons": -0.683, "holes": 1.246}, "HSE06 with spin–orbit coupling": {"electrons": -0.683, "holes": 1.294}}, "alignment_as_calculated": "of type II, with electrons in the second layer and holes in the first, whose edges lie 0.07 eV apart (within the method's error of touching)", "first_layer": {"material": "Si0.09375Ge0.90625", "cell": "one special quasirandom structure of 32 atoms", "unstrained_a_by_Vegards_law_A": 5.63, "mean_strain_in_plane_percent": 0.36, "strain_along_growth_axis_percent": -0.21, "mean_tensile_stress_in_plane_GPa": 0.7, "mean_bond_lengths_A": {"Ge–Ge": 2.449, "Si–Ge": 2.413, "Si–Si": 2.373}, "band_gap_eV": {"HSE06": 0.825, "HSE06 with spin–orbit coupling": 0.749}, "HSE06_valleys_above_conduction_edge_eV": {"L": [0.02, 0.0, 0.06, 0.07], "Δ": [0.18, 0.18, 0.19], "Γ": [0.26], "X": [0.32, 0.34, 0.31]}, "splitting_of_top_two_valence_bands_from_its_parents_under_this_strain_eV": 0.029, "small_cells_own_highest_level_above_the_valence_edge_eV": 0.006, "structure_before_relaxing": {"cell_A": [[7.99, 0.0, 0.0], [0.0, 11.3, 0.0], [0.0, 0.0, 7.945]], "symbols": ["Si", "Si", "Ge", "Ge", "Ge", "Ge", "Si", "Ge", "Ge", "Ge", "Ge", "Ge", "Ge", "Ge", "Ge", "Ge", "Ge", "Ge", "Ge", "Ge", "Ge", "Ge", "Ge", "Ge", "Ge", "Ge", "Ge", "Ge", "Ge", "Ge", "Ge", "Ge"], "positions_A": [[0.0, 0.0, 0.993], [0.0, 1.412, 2.979], [1.998, 2.825, 2.979], [1.998, 4.238, 0.993], [0.0, 0.0, 4.966], [0.0, 1.412, 6.952], [1.998, 2.825, 6.952], [1.998, 4.238, 4.966], [0.0, 5.65, 0.993], [0.0, 7.062, 2.979], [1.998, 8.475, 2.979], [1.998, 9.888, 0.993], [0.0, 5.65, 4.966], [0.0, 7.062, 6.952], [1.998, 8.475, 6.952], [1.998, 9.888, 4.966], [3.995, 0.0, 0.993], [3.995, 1.412, 2.979], [5.993, 2.825, 2.979], [5.993, 4.238, 0.993], [3.995, 0.0, 4.966], [3.995, 1.412, 6.952], [5.993, 2.825, 6.952], [5.993, 4.238, 4.966], [3.995, 5.65, 0.993], [3.995, 7.062, 2.979], [5.993, 8.475, 2.979], [5.993, 9.888, 0.993], [3.995, 5.65, 4.966], [3.995, 7.062, 6.952], [5.993, 8.475, 6.952], [5.993, 9.888, 4.966]]}, "structure_after_relaxing": {"cell_A": [[7.99, 0.0, 0.0], [0.0, 11.3, 0.0], [0.0, 0.0, 7.946]], "symbols": ["Si", "Si", "Ge", "Ge", "Ge", "Ge", "Si", "Ge", "Ge", "Ge", "Ge", "Ge", "Ge", "Ge", "Ge", "Ge", "Ge", "Ge", "Ge", "Ge", "Ge", "Ge", "Ge", "Ge", "Ge", "Ge", "Ge", "Ge", "Ge", "Ge", "Ge", "Ge"], "positions_A": [[0.004, 0.025, 1.015], [0.001, 1.393, 2.954], [1.967, 2.795, 2.975], [1.994, 4.211, 0.97], [0.004, 0.026, 4.944], [0.027, 1.415, 6.98], [1.993, 2.818, 6.956], [1.989, 4.205, 4.988], [0.005, 5.642, 0.989], [0.005, 7.058, 2.98], [1.993, 8.479, 2.976], [1.966, 9.918, 0.998], [0.005, 5.641, 4.97], [-0.0, 7.065, 6.952], [1.988, 8.486, 6.957], [1.992, 9.895, 4.962], [3.99, 0.004, 0.99], [3.995, 1.415, 2.979], [6.024, 2.794, 2.975], [5.997, 4.234, 0.996], [3.99, 0.004, 4.97], [3.968, 1.437, 6.953], [5.997, 2.817, 6.956], [6.002, 4.227, 4.962], [3.991, 5.636, 0.993], [3.991, 7.064, 2.975], [5.997, 8.479, 2.976], [6.023, 9.924, 0.994], [3.991, 5.635, 4.966], [3.995, 7.071, 6.957], [6.002, 8.486, 6.957], [5.997, 9.902, 4.967]]}}, "second_layer": {"material": "Hg0.5Zn0.5S0.75Se0.25", "cell": "one special quasirandom structure of 32 atoms", "unstrained_a_by_Vegards_law_A": 5.706, "mean_strain_in_plane_percent": -0.98, "strain_along_growth_axis_percent": 0.54, "mean_tensile_stress_in_plane_GPa": -0.9, "mean_bond_lengths_A": {"Hg–S": 2.548, "Hg–Se": 2.632, "Zn–S": 2.337, "Zn–Se": 2.438}, "band_gap_eV": {"HSE06": 1.387, "HSE06 with spin–orbit coupling": 1.36}, "HSE06_valleys_above_conduction_edge_eV": {"Γ": [0.0], "L": [1.66, 1.69, 1.57, 1.57], "X": [2.54, 2.53, 2.42], "Δ": [2.61, 2.6, 2.43]}, "splitting_of_top_two_valence_bands_from_its_parents_under_this_strain_eV": 0.04, "small_cells_own_highest_level_above_the_valence_edge_eV": 0.049, "structure_before_relaxing": {"cell_A": [[7.99, 0.0, 0.0], [0.0, 11.3, 0.0], [0.0, 0.0, 8.117]], "symbols": ["Hg", "S", "Hg", "S", "Hg", "Se", "Zn", "S", "Hg", "S", "Hg", "S", "Zn", "Se", "Hg", "S", "Hg", "S", "Zn", "S", "Zn", "S", "Zn", "S", "Zn", "S", "Hg", "Se", "Zn", "Se", "Zn", "S"], "positions_A": [[0.0, 0.0, 1.015], [0.0, 1.412, 3.044], [1.998, 2.825, 3.044], [1.998, 4.238, 1.015], [0.0, 0.0, 5.073], [0.0, 1.412, 7.103], [1.998, 2.825, 7.103], [1.998, 4.238, 5.073], [0.0, 5.65, 1.015], [0.0, 7.062, 3.044], [1.998, 8.475, 3.044], [1.998, 9.888, 1.015], [0.0, 5.65, 5.073], [0.0, 7.062, 7.103], [1.998, 8.475, 7.103], [1.998, 9.888, 5.073], [3.995, 0.0, 1.015], [3.995, 1.412, 3.044], [5.993, 2.825, 3.044], [5.993, 4.238, 1.015], [3.995, 0.0, 5.073], [3.995, 1.412, 7.103], [5.993, 2.825, 7.103], [5.993, 4.238, 5.073], [3.995, 5.65, 1.015], [3.995, 7.062, 3.044], [5.993, 8.475, 3.044], [5.993, 9.888, 1.015], [3.995, 5.65, 5.073], [3.995, 7.062, 7.103], [5.993, 8.475, 7.103], [5.993, 9.888, 5.073]]}, "structure_after_relaxing": {"cell_A": [[7.99, 0.0, 0.0], [0.0, 11.3, 0.0], [0.0, 0.0, 8.113]], "symbols": ["Hg", "S", "Hg", "S", "Hg", "Se", "Zn", "S", "Hg", "S", "Hg", "S", "Zn", "Se", "Hg", "S", "Hg", "S", "Zn", "S", "Zn", "S", "Zn", "S", "Zn", "S", "Hg", "Se", "Zn", "Se", "Zn", "S"], "positions_A": [[-0.027, 0.115, 1.019], [-0.139, 1.575, 3.081], [2.025, 2.882, 3.085], [2.123, 4.206, 0.9], [-0.061, -0.01, 5.092], [0.02, 1.728, 7.077], [2.125, 2.974, 7.049], [2.011, 4.344, 5.181], [-0.074, 5.559, 0.963], [0.024, 6.85, 3.165], [2.058, 8.386, 3.096], [2.023, 9.93, 1.085], [-0.027, 5.496, 5.042], [-0.093, 7.05, 6.916], [2.093, 8.525, 7.108], [2.142, 10.042, 5.045], [4.01, 0.239, 0.958], [4.137, 1.45, 3.191], [5.959, 2.89, 3.095], [5.842, 4.055, 1.035], [4.016, 0.106, 5.082], [4.003, 1.581, 6.922], [5.902, 2.954, 7.049], [5.981, 4.22, 5.049], [4.028, 5.507, 1.062], [3.99, 6.726, 3.047], [5.964, 8.352, 3.17], [5.954, 9.736, 0.928], [4.022, 5.53, 5.034], [4.116, 6.851, 7.102], [5.926, 8.449, 6.997], [5.812, 9.9, 5.19]]}}, "superlattice_before_relaxing": {"cell_A": [[7.99, 0.0, 0.0], [0.0, 11.3, 0.0], [0.0, 0.0, 32.118]], "symbols": ["Si", "Si", "Ge", "Ge", "Ge", "Ge", "Si", "Ge", "Ge", "Ge", "Ge", "Ge", "Ge", "Ge", "Ge", "Ge", "Ge", "Ge", "Ge", "Ge", "Ge", "Ge", "Ge", "Ge", "Ge", "Ge", "Ge", "Ge", "Ge", "Ge", "Ge", "Ge", "Si", "Si", "Ge", "Ge", "Ge", "Ge", "Si", "Ge", "Ge", "Ge", "Ge", "Ge", "Ge", "Ge", "Ge", "Ge", "Ge", "Ge", "Ge", "Ge", "Ge", "Ge", "Ge", "Ge", "Ge", "Ge", "Ge", "Ge", "Ge", "Ge", "Ge", "Ge", "Hg", "S", "Hg", "S", "Hg", "Se", "Zn", "S", "Hg", "S", "Hg", "S", "Zn", "Se", "Hg", "S", "Hg", "S", "Zn", "S", "Zn", "S", "Zn", "S", "Zn", "S", "Hg", "Se", "Zn", "Se", "Zn", "S", "Hg", "S", "Hg", "S", "Hg", "Se", "Zn", "S", "Hg", "S", "Hg", "S", "Zn", "Se", "Hg", "S", "Hg", "S", "Zn", "S", "Zn", "S", "Zn", "S", "Zn", "S", "Hg", "Se", "Zn", "Se", "Zn", "S"], "positions_A": [[0.004, 0.025, 1.015], [0.001, 1.393, 2.954], [1.967, 2.795, 2.975], [1.994, 4.211, 0.97], [0.004, 0.026, 4.944], [0.027, 1.415, 6.98], [1.993, 2.818, 6.956], [1.989, 4.205, 4.988], [0.005, 5.642, 0.989], [0.005, 7.058, 2.98], [1.993, 8.479, 2.976], [1.966, 9.918, 0.998], [0.005, 5.641, 4.97], [7.99, 7.065, 6.952], [1.988, 8.486, 6.957], [1.992, 9.895, 4.962], [3.99, 0.004, 0.99], [3.995, 1.415, 2.979], [6.024, 2.794, 2.975], [5.997, 4.234, 0.996], [3.99, 0.004, 4.97], [3.968, 1.437, 6.953], [5.997, 2.817, 6.956], [6.002, 4.227, 4.962], [3.991, 5.636, 0.993], [3.991, 7.064, 2.975], [5.997, 8.479, 2.976], [6.023, 9.924, 0.994], [3.991, 5.635, 4.966], [3.995, 7.071, 6.957], [6.002, 8.486, 6.957], [5.997, 9.902, 4.967], [0.004, 0.025, 8.961], [0.001, 1.393, 10.9], [1.967, 2.795, 10.92], [1.994, 4.211, 8.916], [0.004, 0.026, 12.889], [0.027, 1.415, 14.925], [1.993, 2.818, 14.902], [1.989, 4.205, 12.934], [0.005, 5.642, 8.934], [0.005, 7.058, 10.925], [1.993, 8.479, 10.921], [1.966, 9.918, 8.944], [0.005, 5.641, 12.916], [7.99, 7.065, 14.898], [1.988, 8.486, 14.903], [1.992, 9.895, 12.908], [3.99, 0.004, 8.935], [3.995, 1.415, 10.925], [6.024, 2.794, 10.92], [5.997, 4.234, 8.942], [3.99, 0.004, 12.915], [3.968, 1.437, 14.899], [5.997, 2.817, 14.902], [6.002, 4.227, 12.907], [3.991, 5.636, 8.939], [3.991, 7.064, 10.921], [5.997, 8.479, 10.921], [6.023, 9.924, 8.939], [3.991, 5.635, 12.911], [3.995, 7.071, 14.902], [6.002, 8.486, 14.903], [5.997, 9.902, 12.912], [7.963, 0.115, 16.91], [7.852, 1.575, 18.973], [2.025, 2.882, 18.976], [2.123, 4.206, 16.791], [7.929, 11.29, 20.983], [0.02, 1.728, 22.968], [2.125, 2.974, 22.94], [2.011, 4.344, 21.072], [7.917, 5.559, 16.854], [0.024, 6.85, 19.056], [2.058, 8.386, 18.987], [2.023, 9.93, 16.976], [7.963, 5.496, 20.933], [7.897, 7.05, 22.807], [2.093, 8.525, 23.0], [2.142, 10.042, 20.936], [4.01, 0.239, 16.849], [4.137, 1.45, 19.082], [5.959, 2.89, 18.986], [5.842, 4.055, 16.927], [4.016, 0.106, 20.973], [4.003, 1.581, 22.814], [5.902, 2.954, 22.94], [5.981, 4.22, 20.94], [4.028, 5.507, 16.954], [3.99, 6.726, 18.938], [5.964, 8.352, 19.061], [5.954, 9.736, 16.82], [4.022, 5.53, 20.925], [4.116, 6.851, 22.994], [5.926, 8.449, 22.889], [5.812, 9.9, 21.081], [7.963, 0.115, 25.023], [7.852, 1.575, 27.086], [2.025, 2.882, 27.09], [2.123, 4.206, 24.905], [7.929, 11.29, 29.096], [0.02, 1.728, 31.082], [2.125, 2.974, 31.053], [2.011, 4.344, 29.186], [7.917, 5.559, 24.968], [0.024, 6.85, 27.17], [2.058, 8.386, 27.101], [2.023, 9.93, 25.089], [7.963, 5.496, 29.046], [7.897, 7.05, 30.921], [2.093, 8.525, 31.113], [2.142, 10.042, 29.05], [4.01, 0.239, 24.963], [4.137, 1.45, 27.196], [5.959, 2.89, 27.1], [5.842, 4.055, 25.04], [4.016, 0.106, 29.086], [4.003, 1.581, 30.927], [5.902, 2.954, 31.054], [5.981, 4.22, 29.054], [4.028, 5.507, 25.067], [3.99, 6.726, 27.051], [5.964, 8.352, 27.174], [5.954, 9.736, 24.933], [4.022, 5.53, 29.039], [4.116, 6.851, 31.107], [5.926, 8.449, 31.002], [5.812, 9.9, 29.195]]}, "superlattice_after_relaxing": {"cell_A": [[7.99, 0.0, 0.0], [0.0, 11.3, 0.0], [0.0, 0.0, 32.118]], "symbols": ["Si", "Si", "Ge", "Ge", "Ge", "Ge", "Si", "Ge", "Ge", "Ge", "Ge", "Ge", "Ge", "Ge", "Ge", "Ge", "Ge", "Ge", "Ge", "Ge", "Ge", "Ge", "Ge", "Ge", "Ge", "Ge", "Ge", "Ge", "Ge", "Ge", "Ge", "Ge", "Si", "Si", "Ge", "Ge", "Ge", "Ge", "Si", "Ge", "Ge", "Ge", "Ge", "Ge", "Ge", "Ge", "Ge", "Ge", "Ge", "Ge", "Ge", "Ge", "Ge", "Ge", "Ge", "Ge", "Ge", "Ge", "Ge", "Ge", "Ge", "Ge", "Ge", "Ge", "Hg", "S", "Hg", "S", "Hg", "Se", "Zn", "S", "Hg", "S", "Hg", "S", "Zn", "Se", "Hg", "S", "Hg", "S", "Zn", "S", "Zn", "S", "Zn", "S", "Zn", "S", "Hg", "Se", "Zn", "Se", "Zn", "S", "Hg", "S", "Hg", "S", "Hg", "Se", "Zn", "S", "Hg", "S", "Hg", "S", "Zn", "Se", "Hg", "S", "Hg", "S", "Zn", "S", "Zn", "S", "Zn", "S", "Zn", "S", "Hg", "Se", "Zn", "Se", "Zn", "S"], "positions_A": [[-0.055, 0.188, 1.099], [-0.017, 1.627, 2.97], [1.955, 3.02, 2.98], [2.008, 4.318, 0.92], [0.005, 0.237, 4.931], [0.03, 1.646, 6.945], [1.995, 3.045, 6.949], [1.988, 4.425, 4.985], [-0.021, 5.689, 1.005], [-0.012, 7.278, 2.895], [1.987, 8.696, 3.002], [1.953, 10.197, 1.09], [0.01, 5.87, 4.91], [7.993, 7.287, 6.901], [1.992, 8.703, 6.985], [1.988, 10.1, 4.991], [4.047, 0.156, 1.009], [4.003, 1.669, 2.939], [6.027, 3.035, 2.992], [5.973, 4.282, 0.903], [3.987, 0.209, 4.911], [3.967, 1.662, 6.89], [5.997, 3.044, 6.953], [6.001, 4.467, 4.966], [4.006, 5.709, 1.06], [3.999, 7.307, 2.924], [5.995, 8.724, 2.96], [6.041, 10.014, 0.884], [3.985, 5.862, 4.921], [3.995, 7.286, 6.928], [6.001, 8.701, 6.953], [5.999, 10.116, 4.966], [0.006, 0.255, 8.909], [0.006, 1.603, 10.838], [1.968, 3.005, 10.915], [1.999, 4.43, 8.913], [0.015, 0.25, 12.817], [0.065, 1.713, 14.763], [2.03, 3.058, 14.854], [2.014, 4.46, 12.903], [0.008, 5.86, 8.878], [0.011, 7.292, 10.852], [1.998, 8.714, 10.943], [1.968, 10.152, 8.958], [0.021, 5.865, 12.817], [8.005, 7.275, 14.775], [2.072, 8.568, 14.895], [2.01, 10.117, 12.96], [3.996, 0.229, 8.871], [4.001, 1.639, 10.851], [6.033, 3.009, 10.947], [6.001, 4.451, 8.956], [3.995, 0.229, 12.826], [3.95, 1.66, 14.774], [5.981, 2.995, 14.879], [5.994, 4.496, 12.922], [3.996, 5.857, 8.917], [4.001, 7.309, 10.884], [6.008, 8.718, 10.922], [6.029, 10.153, 8.927], [3.991, 5.897, 12.87], [4.014, 7.07, 15.01], [5.946, 8.554, 14.824], [5.995, 10.138, 12.935], [8.042, 0.086, 16.625], [7.837, 1.311, 18.933], [2.008, 2.562, 19.012], [2.086, 4.077, 16.777], [7.918, 11.081, 20.974], [0.016, 1.466, 23.008], [2.122, 2.709, 22.964], [2.011, 4.075, 21.093], [7.873, 5.773, 16.74], [0.026, 6.582, 19.172], [2.044, 8.111, 18.977], [2.011, 9.648, 16.923], [7.964, 5.225, 21.027], [7.893, 6.81, 22.872], [2.086, 8.305, 22.929], [2.135, 9.824, 20.885], [3.962, 0.161, 16.753], [4.141, 1.212, 19.137], [5.962, 2.642, 19.016], [5.883, 3.989, 16.991], [4.022, -0.124, 21.025], [4.0, 1.321, 22.885], [5.899, 2.695, 22.971], [5.982, 3.962, 20.979], [4.025, 5.473, 16.855], [3.974, 6.457, 18.987], [5.958, 8.048, 19.113], [5.996, 9.656, 16.984], [4.02, 5.26, 20.972], [4.109, 6.625, 23.012], [5.925, 8.221, 22.91], [5.811, 9.662, 21.102], [7.962, -0.114, 25.096], [7.861, 1.361, 27.153], [2.028, 2.685, 27.079], [2.115, 3.984, 24.905], [7.966, 11.014, 29.11], [0.0, 1.427, 31.222], [2.119, 2.808, 31.174], [2.004, 4.079, 29.226], [7.91, 5.343, 25.044], [0.024, 6.616, 27.252], [2.076, 8.122, 27.045], [2.008, 9.678, 25.055], [7.962, 5.262, 29.128], [7.9, 6.896, 30.986], [1.999, 8.636, 31.285], [2.164, 9.807, 28.958], [3.991, -0.018, 25.055], [4.134, 1.248, 27.255], [5.962, 2.663, 27.094], [5.847, 3.823, 25.05], [4.022, -0.136, 29.114], [3.997, 1.319, 31.053], [5.877, 2.821, 31.104], [5.985, 3.974, 29.052], [4.029, 5.265, 25.073], [3.991, 6.457, 27.075], [5.948, 8.101, 27.179], [5.954, 9.505, 24.96], [4.019, 5.275, 29.079], [4.064, 6.867, 31.007], [5.968, 8.452, 31.155], [5.825, 9.682, 29.173]]}, "run_times": ["r²SCAN+rVV10 relaxation of a strained layer in VASP, 2 runs (32 atoms): 2,085 to 2,618 s each on 16 vCPUs (AMD EPYC).", "r²SCAN and HSE06 levels of a strained layer in VASP, 2 runs (32 atoms): 1,466 to 5,006 s each on 16 vCPUs (AMD EPYC).", "r²SCAN levels of a strained layer, without and with spin–orbit coupling, in VASP, 2 runs (32 atoms): 811 to 1,039 s each on 16 vCPUs (AMD EPYC).", "r²SCAN relaxation of the superlattice in VASP, 2 runs (128 atoms): 4,236 to 4,794 s each on 60 vCPUs (AMD EPYC, Intel Xeon)."]}